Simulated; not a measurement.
{"formula": "Sb2AsSe2", "space_group": "C2/m", "property": "dielectric response", "method": {"name": "r²SCAN perturbation theory for the field, and r²SCAN+rVV10 finite displacements for the vibrations, at 0 K", "program": "dft", "known_error": "In our tests against measurements, in r²SCAN, electronic permittivities of main-group and closed-shell compounds were typically 4% too high (65 crystals), and static ones over 40 were from 6 to 130% too high, the largest worst (8, mostly measured at room temperature)."}, "notes": ["The indices and the reflectance, at normal incidence, hold well below the gap and above the vibrations, and the polarisability is by Clausius and Mossotti's relation. A single permittivity is a mean over directions, and the single index and the reflectance follow from the mean electronic permittivity. The principal indices are listed lowest first, and the birefringence is their spread.", "Tensors have x along a and y in the plane of a and b, and a Born tensor is that of the atom at its site's listed position, with a row for each direction of the field. An element's sites are numbered in the structure's order.", "The listed frequencies are harmonic, at Γ and transverse, with each degenerate set given once. Stability away from Γ wasn't calculated.", "The values leave out spin–orbit coupling."], "caution": "Some of these results are doubtful; see the notes after them.", "structure": {"cell": {"a": 11.144, "b": 4.035, "c": 12.978, "beta": 114.29}, "sites": [["Sb", "4i", 0.0875, 0, 0.3982], ["Sb", "4i", 0.288, 0, 0.837], ["As", "4i", 0.1145, 0, 0.0117], ["Se", "4i", 0.328, 0, 0.4207], ["Se", "4i", 0.4805, 0, 0.77]], "relaxed_in": "r²SCAN+rVV10", "starting_structure": "a calculated one, made by putting other elements into a structure from the Materials Project or the Crystallography Open Database and relaxing it with the learned potential PET-OMat"}, "values": {"static_permittivity": 52.4, "electronic_permittivity": 18.6, "ionic_permittivity": 33.8, "refractive_index": 4.31, "principal_refractive_indices": [3.932, 4.434, 4.552], "birefringence": 0.62, "reflectance_below_the_gap": 0.389, "electronic_polarisability_Å3_per_formula_unit": 27.1, "static_permittivity_tensor": [[18.8, 0, -4.3], [0, 104, 0], [-4.3, 0, 34.5]], "electronic_permittivity_tensor": [[16.3, 0, -1.6], [0, 20.7, 0], [-1.6, 0, 18.9]], "born_charges_e": [{"site": "Sb1", "mean": 5.01, "tensor": [[2.56, 0, -0.3], [0, 7.25, 0], [0.87, 0, 5.22]]}, {"site": "Sb2", "mean": 2.04, "tensor": [[2.58, 0, -0.2], [0, 1.44, 0], [-2.03, 0, 2.1]]}, {"site": "As", "mean": -0.79, "tensor": [[-0.86, 0, -0.23], [0, -1.06, 0], [0.56, 0, -0.46]]}, {"site": "Se1", "mean": -3.11, "tensor": [[-2.18, 0, 0.04], [0, -3.68, 0], [-0.75, 0, -3.46]]}, {"site": "Se2", "mean": -3.15, "tensor": [[-2.1, 0, 0.7], [0, -3.95, 0], [1.35, 0, -3.4]]}], "infrared_active_frequencies_cm-1": [35, 42, 66, 83, 88, 123, 137, 155, 180, 192, 206, 220], "permittivity_that_each_adds": [16.6, 0.2, 2.06, 10.7, 0.43, 0.38, 0.27, 2.23, 0.09, 0.36, 0.01, 0.49], "other_optical_frequencies_cm-1": [40, 42, 63, 79, 88, 96, 106, 123, 130, 170, 191, 198, 206, 214, 251], "highest_polar_longitudinal_frequency_cm-1": 230}, "ground_state": {"method": "r²SCAN+rVV10", "program": "dft", "energy_above_hull_meV_per_atom": 0, "magnetic_order": "none"}, "notes_on_the_results": {"notes": ["Light that passes straight through the layers has indices of 4.316 and 4.552, which differ by 0.236. The least direct gap is only 0.31 eV in r²SCAN, whose gaps are usually too narrow, so the electronic permittivity and the figures that follow from it may be too large. In our tests r²SCAN's ε∞ was 7% above measurement in GaAs, but 29% in Cu₂O, whose band edge has d states.", "For a field straight across the layers the static permittivity is 19.0. Of the 33.8 that the ions add to the mean permittivity, 16.6 comes from the vibration at 35 cm⁻¹ (kinetic energy 82% Sb and 17% As) and 10.7 from that at 83 cm⁻¹ (68% Se and 28% Sb). The polar vibrations' mean frequency, weighted by what each adds and taken over inverse squares, is 47 cm⁻¹.", "The lowest optical vibration's kinetic energy is 82% Sb and 17% As, and the highest one's 97% As.", "With so narrow a gap the electronic permittivity can be far off.", "The structure's symmetry forbids piezoelectricity.", "The remaining notes are on the crystal's structure and ground state.", "In r²SCAN+rVV10, a gap as narrow as this crystal's is often half the real one, or less."]}, "run_times": {"this_property": ["r²SCAN+rVV10 finite-difference Γ-point phonons with their ground state, 2 runs (10 atoms): 3.0 min (180 k-points) and 9.6 min (675 k-points) on 16 vCPUs (AMD EPYC).", "r²SCAN DFPT permittivity and Born charges with their ground state (10 atoms, 180 k-points, further k-points of its own for the field's response): 2.2 min on 16 vCPUs (AMD EPYC).", "Together these used 4.0 vCPU-hours."]}}